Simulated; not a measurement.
{"formula": "FeCoAl2", "space_group": "I4/mmm", "property": "magnetic ordering temperature, exchange couplings and magnons", "method": {"name": "r²SCAN linear response, with a classical Monte Carlo", "program": "The DFT code and UppASD 6.0.2"}, "notes": ["The spins are turned slightly, with all the electrons free to relax, and the energy is mapped on E = −Σ J e·e over pairs of unit vectors, so a positive J favours parallel spins.", "The Curie–Weiss temperature is much rougher than an ordering temperature, and can have the wrong sign where couplings compete.", "A coupling's neighbours are the number of such pairs that an atom of its first site has, on average.", "The remaining notes are on the crystal's structure and ground state.", "r²SCAN puts the magnetic metals Cr, Fe and Co too low in energy beside many of their compounds, so one that has been made can seem unstable, most of all where that element is among its competing phases.", "r²SCAN can give a metal moments that are too large, or that the real one lacks, and can choose the wrong order."], "caution": "Some of these results are doubtful; see the notes after them.", "structure": {"cell": {"a": 3.921, "c": 6.2}, "sites": [["Fe", "2a", 0, 0, 0], ["Co", "2b", 0, 0, 0.5], ["Al", "4d", 0, 0.5, 0.25]], "relaxed_in": "r²SCAN", "starting_structure": "a calculated one from the Open Quantum Materials Database"}, "values": {"neel_temperature_K": 592, "mean_field_temperature_K": 731, "curie_weiss_temperature_K": -74, "model_keeps_the_order": true, "magnon_bandwidth_meV": 526, "fastest_magnon_speed_km_per_s": 110, "slowest_magnon_speed_km_per_s": 49, "mean_spins_with_what_they_induce_μB": {"Fe": 1.81, "Co": 0.53}, "chief_couplings": [{"pair": "Fe–Co", "distance_Å": 2.77, "neighbours": 4, "spins": "opposed", "J_meV": -8.2}, {"pair": "Fe–Co", "distance_Å": 3.1, "neighbours": 2, "spins": "parallel", "J_meV": 14.6}, {"pair": "Fe–Fe", "distance_Å": 3.92, "neighbours": 4, "spins": "parallel", "J_meV": 14.0}, {"pair": "Fe–Fe", "distance_Å": 4.16, "neighbours": 8, "spins": "opposed", "J_meV": -11.0}, {"pair": "Fe–Fe", "distance_Å": 6.2, "neighbours": 2, "spins": "parallel", "J_meV": 9.5}, {"pair": "Co–Co", "distance_Å": 3.92, "neighbours": 4, "spins": "parallel", "J_meV": -3.5}, {"pair": "Co–Co", "distance_Å": 4.16, "neighbours": 8, "spins": "opposed", "J_meV": -6.0}]}, "ground_state": {"method": "r²SCAN", "program": "dft", "energy_above_hull_meV_per_atom": 25, "magnetic_order": "antiferromagnetic"}, "notes_on_the_results": {"notes": ["In this calculation it is a metal.", "All of one atom's couplings add up to: Fe +228, Co +105 meV. In such a sum each counts as positive where it favours this order. The model fades them out between 12 and 24 Å, and each sum is of the faded ones, though the chief couplings are given whole. In the model, parallel spins lie 106 meV per spin above this order, with the structure held.", "In the model this order is stable against every small turn, so no spiral, canting or other order lies lower.", "Pairs with the small moments of Co carry 58% of the couplings. Such moments change their size as they turn, which the model leaves out, so the temperatures are rough.", "The magnons are from linear spin-wave theory without anisotropy. The higher magnons would be broadened by the electrons' spin flips.", "The response is on a k-mesh of 1,000 points, with a smearing of 0.1 eV.", "A metal's distant couplings converge slowly. In our test on 142 metals of up to 16 atoms, by the force theorem, a k-mesh 1.5 times as fine, with the couplings faded out by 36 Å, changed the mean-field temperature by a median 1%. It changed those stiffnesses and magnon speeds that we would give as values by a median 3%, and one in ten by over 14%, and it reversed the order's stability against small turns in 9 of the metals.", "The remaining notes are on the crystal's structure and ground state.", "The crystal's relaxation began in space group Fm-3m with 4 atoms in the primitive cell, and didn't keep that symmetry.", "Another structure of this formula, one built by analogy with a form of CoNiAl₂, in space group P4/mmm, lies 10 meV per atom below the crystal.", "Against the structure on which the magnetic orders were first compared, the lowest one's relaxation strains the crystal by up to 8.7%."]}, "run_times": {"this_property": ["r²SCAN single point (8 atoms, 150 k-points, spin-polarised, light settings): 11 s on 4 vCPUs (Intel Xeon).", "r²SCAN single point with exchange couplings (8 atoms, 1,000 k-points, spin-polarised): 4.1 min on 8 vCPUs (Intel Xeon).", "UppASD, classical Heisenberg Monte Carlo temperature scan with the model's ground state and spin waves (4 spins and 4,892 couplings per cell, supercells of some thousands of spins): 7.5 min on 4 vCPUs (AMD EPYC).", "Together these used 63 vCPU-minutes."]}}